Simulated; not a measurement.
{"formula": "SrAu4Sn6", "space_group": "I-42m", "property": "plasma frequency and Fermi velocity", "method": {"name": "r²SCAN", "program": "The DFT code and BoltzTraP2 26.3.1", "known_error": "In our tests on 28 metals, its plasma frequencies missed the measured ones by 13% in the median and were mostly too high, most of all in the magnets Fe and FeSn, at 1.7 and 2.6 times the measured."}, "notes": ["BoltzTraP2 interpolated the bands from 183 irreducible k-points. The sums over the Fermi surface are at 300 K, without spin–orbit coupling. The plasma frequency is Drude's, unscreened. All electrons are taken to have one mean free path λ, which isn't calculated. Correlations that make electrons heavier are left out.", "The remaining notes are on the crystal's structure and ground state.", "r²SCAN puts grey tin, the reference for Sn, about 0.1 eV per atom too far below white tin, the metal (against the real difference in Mehl et al., arXiv:2010.07168). So a metal's formation energy can be about 0.1 eV too high for each Sn atom, as our fit to measured intermetallics also finds, with a wide scatter. That changes its energy above the hull only where elemental Sn is a competing phase."], "values": {"plasma_frequency_eV": 2.81, "rms_fermi_velocity_1e5_m_per_s": 5.44, "resistivity_times_mean_free_path_1e-16_ohm_m2": 37.4, "lowest_plasma_frequency_eV": 2.26, "highest_plasma_frequency_eV": 3.05, "resistivity_times_mean_free_path_along_best_axis_1e-16_ohm_m2": 31.3, "resistivity_times_mean_free_path_along_worst_axis_1e-16_ohm_m2": 61.4}, "structure": {"cell": {"a": 7.604, "c": 9.903}, "sites": [["Sr", "2a", 0, 0, 0], ["Au", "8i", 0.2218, 0.2218, 0.3954], ["Sn", "4c", 0, 0.5, 0], ["Sn", "8i", 0.1438, 0.1438, 0.6659]], "relaxed_in": "r²SCAN", "starting_structure": "a calculated one from the Alexandria database"}, "ground_state": {"method": "r²SCAN", "program": "dft", "energy_above_hull_meV_per_atom": 76, "magnetic_order": "none"}, "notes_on_the_results": {"notes": ["The plasma frequency is 3.05 eV in the ab plane and 2.26 along c, with a root mean square of 2.81. On their own k-mesh, these sums have 0.27 states per eV and atom at the Fermi level.", "The resistivity times λ is 31.3 × 10⁻¹⁶ Ω m² in the ab plane and 61.4 along c, with a harmonic mean of 37.4."]}, "run_times": {"this_property": ["r²SCAN single point with band energies (11 atoms, 192 k-points, bands at 40 k-points): 38 s on 4 vCPUs (Intel Xeon).", "r²SCAN single point with band energies, 4 runs (11 atoms, 192 k-points): from 15 s (bands at 75 k-points) to 1.8 min (bands at 320 k-points) on 16 vCPUs, summing to 3.1 min.", "BoltzTraP2, band interpolation and Boltzmann transport, 3 runs (11 atoms, 4 bands): from 4 s (40 irreducible k-points) to 8 s (183 irreducible k-points) on 4 vCPUs (AMD EPYC), summing to 18 s.", "Together these used 53 vCPU-minutes."]}}